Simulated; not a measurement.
{"formula": "NiRhPt2", "space_group": "P4/mmm", "property": "orbital make-up of the electronic states", "method": {"name": "r²SCAN, with Löwdin's projections of the states", "program": "our DFT code", "known_error": "In our tests on 61 crystals, our DFT code and VASP agreed within 0.05 eV on a centre and 1 point on a share nine times in ten, but another choice of orbitals often changes a share by 10 to 60% of itself, and typically moves a centre by 0.1 eV, or by 0.3 for an early metal's d and 0.7 for a metal's p."}, "notes": ["Our DFT code projects the states on free atoms' orbitals, made orthogonal by Löwdin's method, and our own script averages over energy, so counts and shares are approximate.", "A shell's centre is the mean energy of the middle 80% of its filled states, over all its element's atoms, and its marks are the means around their 10% and 90% points. Its count includes its share of the bonds, so a formally empty shell has one too.", "Energies are from the Fermi level, and states are counted down to −12 eV. A shell may have gaps between its marks, so its centre is a mean and needn't be a level. Weight in a distant band can pull a mark far out, and the centre too.", "Densities of states are of both spins, and are converged to about 5%, except beside narrow peaks and in dips. Those at the Fermi level are averaged over about 0.1 eV, so beside a steep edge they take in its tail.", "The rest of the states lies in shells that aren't named, such as most elements' outer s, or in no orbital, as between the atoms. Most metals' empty p shells aren't projected on, so their neighbours' counts and shares take in part of that weight.", "These states are calculated without spin–orbit coupling, which would split Pt 5d.", "The remaining notes are on the crystal's structure and ground state.", "The magnetic orders were compared without spin–orbit coupling, which is strong on Rh, and can change which is lowest.", "r²SCAN can give a metal moments that are too large, or that the real one lacks, and can choose the wrong order."], "values": {"filled_shells": {"Ni 3d": {"electrons_per_atom": 8.7, "centre_eV": -2.06, "lower_mark_eV": -4.4, "upper_mark_eV": -0.5}, "Rh 4d": {"electrons_per_atom": 8.2, "centre_eV": -2.71, "lower_mark_eV": -5.6, "upper_mark_eV": -0.4}, "Pt 5d": {"electrons_per_atom": 8.9, "centre_eV": -3.67, "lower_mark_eV": -6.0, "upper_mark_eV": -0.9}}, "states_at_the_fermi_level_per_eV_per_atom": 1.17, "mean_states_per_eV_per_atom_in_ranges_from_the_fermi_level": {"−1.5 to 0 eV": 1.52, "−0.3 to 0 eV": 1.45, "0 to 0.3 eV": 0.9, "0 to 1.5 eV": 0.71}, "shares_at_the_fermi_level_percent": {"Ni 3d": 36, "Rh 4d": 30, "Pt 5d": 28, "the rest": 6}, "states_at_the_fermi_level_per_eV_per_atom_of_its_element": {"Ni 3d": 1.7, "Rh 4d": 1.39, "Pt 5d": 0.65}}, "structure": {"cell": {"a": 2.717, "c": 7.54}, "sites": [["Ni", "1a", 0, 0, 0], ["Rh", "1b", 0, 0, 0.5], ["Pt", "2h", 0.5, 0.5, 0.2368]], "relaxed_in": "r²SCAN", "starting_structure": "a calculated one from the Alexandria database"}, "ground_state": {"method": "r²SCAN", "program": "our DFT code", "energy_above_hull_meV_per_atom": 20, "magnetic_order": "ferromagnetic"}, "notes_on_the_results": {"notes": ["Within 1.5 eV of the Fermi level the density of states, per eV and atom and averaged over about 0.1 eV, is highest (1.75) at −1.30 eV. Within 1.5 eV of the Fermi level it is lowest (0.28) at the upper end of that range."]}, "run_times": {"this_property": ["Our DFT code, r²SCAN single point with density of states (4 atoms, 845 k-points, 5,184-point k-mesh for the density of states, spin-polarised): 60 s on 4 vCPUs (Intel Xeon).", "Our DFT code, r²SCAN single point with density of states (4 atoms, 2,800 k-points, 5,184-point k-mesh for the density of states, spin-polarised): 79 s on 16 vCPUs (Intel Xeon).", "Together these used 25 vCPU-minutes."]}}